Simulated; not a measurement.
{"formula": "CaCuMgF6", "space_group": "P-31c", "property": "dielectric response", "method": {"name": "r²SCAN finite displacements for the vibrations and the Born charges, by forces and Berry phases, and HSE06 perturbation theory for the electronic permittivity, at 0 K, in its magnetic order and averaged over that order's domains", "program": "dft", "known_error": "In our tests of this method on magnetic insulators in which HSE06 gave a value, most of them with a U, the electronic permittivity was typically 5% from the measured one (12 crystals, whose mean errors reached 10%), and the static one typically 7% (15, many measured at room temperature, whose mean errors reached 21%)."}, "notes": ["Perturbation theory here doesn't take r²SCAN with spin, so the electronic permittivity is HSE06's, on the same structure.", "The indices and the reflectance, at normal incidence, hold well below the gap and above the vibrations, and the polarisability is by Clausius and Mossotti's relation. A single permittivity is a mean over directions, and the single index and the reflectance follow from the mean electronic permittivity. The principal indices are listed lowest first, and the birefringence is their spread.", "Tensors have x along a and y in the plane of a and b, and a Born tensor is that of the atom at its site's listed position, with a row for each direction of the field.", "The listed frequencies are harmonic, at Γ and transverse, with each degenerate set given once. Stability away from Γ wasn't calculated.", "The remaining notes are on the crystal's structure and ground state.", "r²SCAN can choose the wrong magnetic order, or give one to a crystal that really has none."], "caution": "Some of these results are doubtful; see the notes after them.", "structure": {"cell": {"a": 5.198, "c": 9.756}, "sites": [["Ca", "2b", 0, 0, 0], ["Cu", "2c", "1/3", "2/3", 0.25], ["Mg", "2d", "2/3", "1/3", 0.25], ["F", "12i", 0.0055, 0.3562, 0.6387]], "relaxed_in": "r²SCAN", "starting_structure": "a calculated one from the Alexandria database"}, "values": {"static_permittivity": 5.9, "electronic_permittivity": 2.08, "ionic_permittivity": 3.82, "refractive_index": 1.44, "principal_refractive_indices": [1.428, 1.448, 1.448], "birefringence": 0.02, "reflectance_below_the_gap": 0.033, "electronic_polarisability_Å3_per_formula_unit": 7.2, "static_permittivity_tensor": [[5.72, 0, 0], [0, 5.72, 0], [0, 0, 6.26]], "electronic_permittivity_tensor": [[2.1, 0, 0], [0, 2.1, 0], [0, 0, 2.04]], "born_charges_e": [{"site": "Ca", "mean": 2.43, "tensor": [[2.35, 0.12, 0], [-0.12, 2.35, 0], [0, 0, 2.58]]}, {"site": "Cu", "mean": 2.04, "tensor": [[2.14, 0, 0], [0, 2.14, 0], [0, 0, 1.83]]}, {"site": "Mg", "mean": 1.99, "tensor": [[2.13, 0, 0], [0, 2.13, 0], [0, 0, 1.7]]}, {"site": "F", "mean": -1.07, "tensor": [[-1.2, 0.02, 0.26], [0.01, -1.0, -0.21], [0.26, -0.23, -1.02]]}], "infrared_active_frequencies_cm-1": [128, 135, 174, 179, 189, 224, 262, 309, 313, 337, 367, 387, 429, 455], "permittivity_that_each_adds": [0.0, 0.82, 0.01, 0.11, 0.93, 0.09, 0.02, 0.15, 0.18, 0.01, 0.13, 0.92, 0.29, 0.15], "other_optical_frequencies_cm-1": [97, 114, 160, 165, 218, 222, 242, 246, 255, 267, 301, 328, 375, 388, 398, 406, 456, 462, 490, 528], "highest_polar_longitudinal_frequency_cm-1": 558}, "ground_state": {"method": "r²SCAN", "program": "dft", "energy_above_hull_meV_per_atom": 54, "magnetic_order": "ferromagnetic", "kind_of_order_is_decided_in_this_method": false}, "notes_on_the_results": {"notes": ["Of the 3.82 that the ions add to the mean permittivity, 0.93 comes from the vibration at 189 cm⁻¹ (kinetic energy 70% F and 26% Ca), 0.92 from that at 387 cm⁻¹ (67% F and 22% Mg) and 0.82 from that at 135 cm⁻¹ (74% F and 24% Ca). The polar vibrations' mean frequency, weighted by what each adds and taken over inverse squares, is 206 cm⁻¹.", "The lowest optical vibration's kinetic energy is 55% F, 35% Cu and 10% Mg, and the highest one's 54% F and 37% Mg.", "Where the gap without exact exchange is narrow or closed, as it is here, HSE06's electronic permittivity can be far off.", "The structure's symmetry forbids piezoelectricity.", "For comparison, the crystal was relaxed again and calculated wholly in PBEsol, with a U of 7 eV on Cu. Its volume there is 0.1% larger. Its gap on the k-mesh is then 3.20 eV. That gives a mean electronic permittivity of 2.27 and a static one of 6.36, with the lowest vibration at 96 cm⁻¹. That relaxation, and any run in PBEsol with phonons or Berry phases, count in this record's times, but not in its values.", "The remaining notes are on the crystal's structure and ground state.", "The magnetic order is undecided, since the lowest states are too close to rank with confidence.", "A distortion to a lower symmetry strains the crystal by up to 2.4% and shifts atoms by up to 0.08 Å, which is averaged out in the structure that is given.", "Without a U, the gap in r²SCAN of a compound with moments on an open d shell can be several times too narrow."]}, "run_times": {"this_property": ["r²SCAN finite-difference Γ-point phonons with their ground state (18 atoms, 96 k-points, spin-polarised): 12 min on 16 vCPUs (Intel Xeon).", "r²SCAN single point with Berry-phase polarisation, 28 runs (18 atoms, 256 k-points, spin-polarised): 10 to 92 s each on 16 vCPUs, summing to 21 min.", "HSE06 single point (18 atoms, 40 k-points, spin-polarised): 43 s on 16 vCPUs (AMD EPYC).", "HSE06 DFPT permittivity and Born charges with their ground state (18 atoms, 40 k-points, further k-points of its own for the field's response, spin-polarised): 7.6 min on 32 vCPUs (Intel Xeon).", "PBEsol+U single point, 4 runs (18 atoms, spin-polarised): from 7 s (24 k-points, light settings) to 16 s (48 k-points) on 4 vCPUs (Intel Xeon), summing to 51 s.", "PBEsol+U search for the lowest filling of the orbitals, 2 runs (18 atoms, 12 k-points, spin-polarised, light settings): 13 s to 1.7 min each on 4 vCPUs (Intel Xeon).", "PBEsol+U relaxation, 2 runs (18 atoms, spin-polarised): 9 s (48 k-points, 8 steps) and 11 s (160 k-points, 2 steps) on 16 vCPUs (AMD EPYC).", "PBEsol+U single point with band energies, 2 runs (18 atoms, 160 k-points, spin-polarised): 11 s (bands at 13 k-points) and 13 s (bands at 78 k-points) on 16 vCPUs (AMD EPYC).", "PBEsol+U DFPT Γ-point phonons, permittivity and Born charges with their ground state (18 atoms, 48 k-points, further k-points of its own for the field's response, spin-polarised): 57 s on 16 vCPUs (AMD EPYC).", "Together these used 14 vCPU-hours."]}}